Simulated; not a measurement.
{"formula": "NaTl5Cl6", "space_group": "C2/m", "property": "spin–orbit splittings at the band edges", "method": {"name": "r²SCAN with spin–orbit coupling", "program": "dft", "known_error": "In our tests on 11 semiconductors with no atom heavier than tellurium, r²SCAN's split-off energies were typically 5% under the measured ones (in Carrier and Wei, arXiv:cond-mat/0403409), while its gaps are usually too narrow, and its spin splittings have had only one test against measurement (Sakano et al., arXiv:1205.3005)."}, "notes": ["The bands, and so the gap, were made self-consistent with spin–orbit coupling, with no atom moved.", "The crystal has an inversion, which with time reversal keeps every level twofold, so no band's spins are split.", "Coordinates of k are in the reciprocal axes of the conventional cell.", "The remaining notes are on the crystal's structure and ground state.", "Without spin–orbit coupling, the gap in r²SCAN+rVV10 of a halide of Tl or Pb is typically about 10% too narrow.", "With spin–orbit coupling a gap in r²SCAN+rVV10 is usually too narrow, so it needn't be nearer the real one than the gap without."], "structure": {"cell": {"a": 7.773, "b": 12.93, "c": 7.562, "beta": 108.54}, "sites": [["Na", "2a", 0, 0, 0], ["Tl", "2d", 0, 0.5, 0.5], ["Tl", "4g", 0, 0.3379, 0], ["Tl", "4h", 0, 0.177, 0.5], ["Cl", "4i", 0.2163, 0, 0.7409], ["Cl", "8j", 0.2219, 0.1514, 0.223]], "relaxed_in": "r²SCAN+rVV10", "starting_structure": "a calculated one from the Alexandria database"}, "values": {"r²SCAN_gap_without_the_coupling_eV": 2.89, "r²SCAN_gap_with_the_coupling_eV": 2.67, "valence_top_at": "zone-boundary point k = (0.5, 0.5, −0.5)", "conduction_bottom_at": "Γ", "valence_spin_splitting_meV": 0, "valence_spin_splitting_coefficient_α_eV_Å": 0, "conduction_spin_splitting_meV": 0, "conduction_spin_splitting_coefficient_α_eV_Å": 0}, "ground_state": {"method": "r²SCAN+rVV10", "program": "dft", "energy_above_hull_meV_per_atom": 39, "magnetic_order": "none"}, "notes_on_the_results": {"notes": ["Without the coupling, neither edge is a threefold level that lies clear of the other bands, so no split-off energy is given."]}, "run_times": {"this_property": ["r²SCAN single point, 2 runs (12 atoms): 10 s (3×3×3 k-mesh) and 31 s (5×5×5 k-mesh) on 4 vCPUs (Intel Xeon).", "r²SCAN single point with band energies (12 atoms, 3×3×3 k-mesh, bands at 73 k-points): 9 s on 16 vCPUs (Intel Xeon).", "r²SCAN single point with band energies (12 atoms, 3×3×3 k-mesh, bands at 34 k-points): 22 s on 4 vCPUs (Intel Xeon).", "r²SCAN+SOC single point with band energies (12 atoms, 3×3×3 k-mesh, with a search for the band edges over many further k-points): 21 s on 16 vCPUs (Intel Xeon).", "Together these used 12 vCPU-minutes."]}}